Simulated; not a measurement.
{"formula": "LiAlSi2O6", "space_group": "P2_1/c", "property": "relaxed structure and formation energy", "method": {"name": "r²SCAN", "program": "dft", "known_error": "On oxides and halides in our tests, it missed measured formation enthalpies by 0.07 eV per atom and volumes by 1% on average. Its competing phases and elements may have used any of our builds. Put on one zero, their energies agreed within 0.13 meV per atom in nine of ten, but about one magnetic run in fifty ended in another state."}, "notes": ["A learned potential took the relaxation's first steps, and DFT finished it. No distortion of lower symmetry was looked for, except any that an order of spins or orbitals brings, so the crystal may be unstable against one.", "The hull is built from a list of measured and predicted phases of these elements, in the same method. Most of those were relaxed by a learned potential and then loosely by DFT, which in a few left the potential's cell as it was.", "A label such as Si1 counts that element's sites, in the structure's order.", "The formation energy is relative to bcc Li, fcc Al, diamond Si and O₂ molecules.", "The gap in r²SCAN is typically 20 to 30% too narrow, by our tests."], "caution": "Some of these results are doubtful; see the notes after them.", "values": {"formation_energy_eV_per_atom": -3.028, "energy_above_hull_meV_per_atom": 7, "cohesive_energy_eV_per_atom": 6.18, "band_gap_eV": 6.46, "gap_is_direct": false, "least_direct_gap_eV": 6.5, "density_g_per_cm3": 3.2, "volume_Å3_per_atom": 9.65, "magnetic_order": "none", "dimensions_of_bonding": 3, "is_polar": false, "nearest_neighbours_Å": {"Si–O": 1.59, "Al–O": 1.82, "Li–O": 2.06}, "neighbours": {"Li": "7 O (5 at 2.06 to 2.23 and 2 at 2.69 to 2.74 Å)", "Al": "6 O at 1.82 to 2.01 Å [AlO₆ octahedron, uneven bonds, angles 79 to 98°]", "Si1 and Si2": "4 O at 1.59 to 1.65 Å [SiO₄ tetrahedron, angles 104 to 118°]", "O1": "2 Si at 1.62 and 1.63 Å (136° apart) and 2 Li at 2.69 and 2.74 Å", "O2 and O5": "1 Si at 1.59 Å, 1 Al at 1.82 to 1.84 Å (Si–O–Al 139 to 152°) and 1 Li at 2.10 to 2.23 Å", "O3 and O4": "1 Si at 1.64 to 1.65 Å, 2 Al at 1.93 to 2.01 Å and 1 Li at 2.06 Å", "O6": "2 Si at 1.63 Å (135° apart) and 1 Li at 2.18 Å"}, "shortest_distances_of_other_pairs_Å": {"Li–Si": 2.79, "Li–Al": 2.93, "Si–Si": 3.02, "Al–Al": 3.04, "Al–Si": 3.1}, "lowest_mixture_of_other_formulas": [{"formula": "LiAlSiO4", "space_group": "R3", "share_of_atoms": 0.7, "formation_energy_eV_per_atom": -3.042, "structure_is_from": "the Materials Project"}, {"formula": "SiO2", "space_group": "P3_221", "share_of_atoms": 0.3, "formation_energy_eV_per_atom": -3.021, "structure_is_from": "the Materials Project"}], "energy_above_that_mixture_meV_per_atom": 7}, "measured": ["Measured on LiAlSi2O6 (spodumene, C2/c): density 3.18 g/cm³ (natural gem).", "Measured on LiAlSi2O6 (low spodumene, monoclinic, C2/c): density 3.15 g/cm³ (293 K).", "Measured on LiAlSi2O6 (α-spodumene, C2/c): formation enthalpy -3.1647 eV/atom (298.15 K).", "Measured on LiAlSi2O6 (α-spodumene, C2/c): formation enthalpy -729.2 kcal/mol (298 K).", "Measured on LiAl(SiO3)2 (spodumene, C2/c): formation enthalpy -3045 kJ/mol, or -3.1558 eV/atom (298 K).", "Measured on LiAlSi2O6 (C2/c): volume 9.72 Å³/atom (diffraction).", "Measured on LiAlSi2O6 (C2/c): volume 9.71 Å³/atom (54 K, diffraction)."], "structure": {"cell": {"a": 9.076, "b": 8.437, "c": 5.166, "beta": 102.69}, "sites": [["Li", "4e", 0.2485, 0.0136, 0.4824], ["Al", "4e", 0.2499, 0.6548, 0.4784], ["Si", "4e", 0.0484, 0.1577, 0.8086], ["Si", "4e", 0.453, 0.1574, 0.2249], ["O", "4e", 0.1079, 0.2195, 0.1113], ["O", "4e", 0.1219, 0.5108, 0.2761], ["O", "4e", 0.1375, 0.669, 0.7565], ["O", "4e", 0.3616, 0.67, 0.2023], ["O", "4e", 0.3826, 0.515, 0.6721], ["O", "4e", 0.3912, 0.2211, 0.48]], "relaxed_in": "r²SCAN", "before_relaxation": {"source": "a calculated one from the Materials Project", "space_group": "P2_1/c", "cell": {"a": 9.184, "b": 8.537, "c": 5.192, "beta": 102.63}, "sites": [["Li", "4e", 0.2451, 0.0149, 0.4724], ["Al", "4e", 0.2497, 0.6523, 0.4725], ["Si", "4e", 0.0497, 0.1591, 0.819], ["Si", "4e", 0.454, 0.1574, 0.2291], ["O", "4e", 0.108, 0.2106, 0.13], ["O", "4e", 0.1244, 0.5059, 0.2721], ["O", "4e", 0.1358, 0.6711, 0.7469], ["O", "4e", 0.3609, 0.6703, 0.1981], ["O", "4e", 0.3814, 0.513, 0.6696], ["O", "4e", 0.3928, 0.2174, 0.4884]]}}, "notes_on_the_results": {"notes": ["Through its 7 O, Li shares edges with 3 Al and 3 Si, and corners with 2 Li and 4 Si. Through its 6 O, Al shares edges with 3 Li and 2 Al, and corners with 6 Si. Through its 4 O, Si1 shares edges with 2 Li, and corners with 2 Li, 3 Al and 2 Si (Si–O–Si 136°). Through its 4 O, Si2 shares an edge with 1 Li, and corners with 2 Li, 3 Al and 2 Si (Si–O–Si 135°).", "Another structure of this formula, a measured one (COD 2003129) in space group C2/c, lies 1 meV per atom below the crystal, which counts as a tie, and has nearly the same volume.", "The relaxed crystal is itself among the listed phases, one from the Materials Project, and the Materials Project or the COD lists a sample in its space group.", "No moments survive from a start with parallel spins.", "The band gap is indirect, from the zone-boundary point k = (0.5, 0, 0) to Γ. The least direct gap lies at Γ. Here k is in the reciprocal axes of the conventional cell."]}, "run_times": {"relaxation_and_ground_state": ["The learned potential PET-MAD, first guess at the structure, which DFT may not use (40 atoms): 19 s on 4 vCPUs (Intel Xeon).", "r²SCAN single point, 2 runs (40 atoms): 11 s (24 k-points, spin-polarised) and 17 s (112 k-points) on 16 vCPUs (AMD EPYC).", "r²SCAN relaxation (40 atoms, 24 k-points, 6 steps): 12 s on 16 vCPUs (AMD EPYC).", "r²SCAN single point with band energies, 3 runs (40 atoms, 24 k-points): from 6 s (bands at 20 k-points) to 15 s (bands at 68 k-points) on 16 vCPUs (AMD EPYC), summing to 29 s.", "Together these used 20 vCPU-minutes."]}}